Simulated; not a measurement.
{"formula": "IrPtCu2", "space_group": "R-3m", "property": "magnetic ordering temperature, exchange couplings and magnons", "method": {"name": "r²SCAN linear response, with a classical Monte Carlo", "program": "The DFT code and UppASD 6.0.2"}, "notes": ["The spins are turned slightly, with all the electrons free to relax, and the energy is mapped on E = −Σ J e·e over pairs of unit vectors, so a positive J favours parallel spins.", "The Curie–Weiss temperature is much rougher than an ordering temperature, and can have the wrong sign where couplings compete.", "A coupling's neighbours are the number of such pairs that an atom of its first site has, on average.", "The values leave out spin–orbit coupling."], "caution": "Some of these results are doubtful; see the notes after them.", "structure": {"cell": {"a": 2.692, "c": 25.557}, "sites": [["Ir", "3a", 0, 0, 0], ["Pt", "3b", 0, 0, 0.5], ["Cu", "6c", 0, 0, 0.2509]], "relaxed_in": "r²SCAN", "starting_structure": "a calculated one from the Alexandria database"}, "values": {"curie_temperature_K": 88, "mean_field_temperature_K": 128, "curie_weiss_temperature_K": 128, "model_keeps_the_order": true, "magnon_bandwidth_meV": 238, "mean_spins_with_what_they_induce_μB": {"Ir": 0.5}, "chief_couplings": [{"pair": "Ir–Ir", "distance_Å": 2.69, "neighbours": 6, "J_meV": 4.24}, {"pair": "Ir–Ir", "distance_Å": 4.66, "neighbours": 6, "J_meV": -1.98}, {"pair": "Ir–Ir", "distance_Å": 5.38, "neighbours": 6, "J_meV": 3.45}, {"pair": "Ir–Ir", "distance_Å": 7.12, "neighbours": 12, "J_meV": -0.42}, {"pair": "Ir–Ir", "distance_Å": 8.08, "neighbours": 6, "J_meV": 0.8}, {"pair": "Ir–Ir", "distance_Å": 9.33, "neighbours": 6, "J_meV": 0.32}, {"pair": "Ir–Ir", "distance_Å": 9.46, "neighbours": 12, "J_meV": 0.12}, {"pair": "Ir–Ir", "distance_Å": 9.71, "neighbours": 12, "J_meV": -0.41}]}, "ground_state": {"method": "r²SCAN", "program": "dft", "energy_above_hull_meV_per_atom": 87, "magnetic_order": "ferromagnetic", "kind_of_order_is_decided_in_this_method": false}, "notes_on_the_results": {"notes": ["In this calculation it is a metal.", "All of one atom's couplings add up to: Ir +33.0 meV. The model fades them out between 12 and 24 Å, and each sum is of the faded ones, though the chief couplings are given whole.", "In the model this order is stable against every small turn, so no spiral, canting or other order lies lower.", "Moments this small change their size as they turn, which the model leaves out, so the temperatures may be wrong by a factor of two or more. Couplings that oppose this order cancel 46% of those that favour it. The Monte Carlo's figure is sensitive to errors in that share.", "The magnons are from linear spin-wave theory without anisotropy, and the stiffness D of ħω = Dq² is 312 meV Å², the geometric mean of three principal values that run from 160 to 440. That is an exchange stiffness A of 1.2 pJ/m. But the long waves depend too much on distant couplings for that to be given as a value. The higher magnons would be broadened by the electrons' spin flips. The model holds these small moments at a fixed size, so its magnons may be far off.", "The response is on a k-mesh of 2,000 points, with a smearing of 0.1 eV.", "A metal's distant couplings converge slowly. In our test on 142 metals of up to 16 atoms, by the force theorem, a k-mesh 1.5 times as fine, with the couplings faded out by 36 Å, changed the mean-field temperature by a median 1%. It changed those stiffnesses and magnon speeds that we would give as values by a median 3%, and one in ten by over 14%, and it reversed the order's stability against small turns in 9 of the metals.", "The remaining notes are on the crystal's structure and ground state.", "The magnetic order is undecided, since the lowest states are too close to rank with confidence. DFT often gives a metal weak moments that the real one lacks, so this one's may not be real.", "The moments vanish in a run with spin–orbit coupling, so the magnetic order that is given may exist only without it."]}, "run_times": {"this_property": ["r²SCAN single point (4 atoms, 338 k-points, spin-polarised, light settings): 4 s on 4 vCPUs (AMD EPYC).", "r²SCAN single point with exchange couplings (4 atoms, 2,000 k-points, spin-polarised): 4.7 min on 4 vCPUs (Intel Xeon).", "UppASD, classical Heisenberg Monte Carlo temperature scan with the model's ground state and spin waves (1 spin and 540 couplings per cell, supercells of some thousands of spins): 7.2 min on 2 vCPUs (Intel Xeon).", "Together these used 34 vCPU-minutes."]}}